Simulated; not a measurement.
{"formula": "AuSn", "space_group": "P6_3/mmc", "property": "relaxed structure and ground state", "method": {"name": "r²SCAN+D3", "program": "dft", "in_general": "The crystal is relaxed with density functional theory in a plane-wave PAW code, using r²SCAN+D3, with spin. That is r²SCAN, a meta-GGA functional, with the D3(BJ) correction for dispersion forces. DFT starts from a learned potential's guess (PET-MAD or PET-OMat) where that lies near the starting structure, and from the starting structure too where the guess goes far. A few collinear magnetic orders are tried wherever a moment survives, and the relaxation keeps the starting symmetry unless such an order lowers it. All this is at 0 K, for perfectly ordered crystals, without zero-point energy, spin–orbit coupling or a Hubbard U. D3 adds an attraction between pairs of atoms, whose strength goes by their elements and their numbers of neighbours. It is used with Becke–Johnson damping and without its three-body term. D4 has one, but its pair terms differ too, since they depend on charges and have other fitted numbers. In the binding between layers, chains or molecules, that difference outweighed the triples in about half of 38 crystals that we compared. For some elements the pairs' strength can change abruptly with the number of neighbours, which put steps of up to 75 meV per atom in the energies of their measured crystals as we scaled the cells. Such steps turned up with Cr, Mn, Fe, Co, Ni, Ge, Mo, Tc, Ru, Pd, In, Sn, W, Re, Tl and Pb, though seldom with some of them.", "caveats": ["Grey tin, the reference for Sn, really lies about 0.02 eV per atom below white tin, the metal (Mehl et al., arXiv:2010.07168), and r²SCAN makes that 0.13. So a metal's formation energy can be about 0.1 eV too high for each Sn atom, as our fit to measured intermetallics also finds, with a wide scatter. That changes its energy above competing phases only as far as elemental Sn is one of those competing phases."]}, "notes": ["Grey tin, the reference for Sn, really lies about 0.02 eV per atom below white tin, the metal (Mehl et al., arXiv:2010.07168), and r²SCAN makes that 0.13. So a metal's formation energy can be about 0.1 eV too high for each Sn atom, as our fit to measured intermetallics also finds, with a wide scatter. That changes its energy above competing phases only as far as elemental Sn is one of those competing phases.", "The dispersion term of r²SCAN+D3 can change abruptly with an atom's number of neighbours. As we scaled measured crystals' cells, this put steps of up to 6 meV per atom in the energies of some with Sn. We didn't check this crystal or its elements' references for such a step. One could make its cell and energy wrong."], "values": {"volume_Å3_per_atom": 22.58, "density_g_per_cm3": 11.61, "formation_energy_eV_per_atom": -0.132, "band_gap_eV": 0.0, "magnetic_order": "none"}, "structure": {"cell": {"a": 4.326, "c": 5.575}, "sites": [["Au", "2a", 0, 0, 0], ["Sn", "2c", "1/3", "2/3", 0.25]], "relaxed_in": "r²SCAN+D3", "starting_structure": "a measured one from the Crystallography Open Database", "before_relaxation": {"space_group": "P6_3/mmc", "cell": {"a": 4.323, "c": 5.523}, "sites": [["Au", "2a", 0, 0, 0], ["Sn", "2c", "1/3", "2/3", 0.25]]}}, "measured": ["Measured at an unlisted temperature: a = 4.323 Å and c = 5.523 Å (Zeitschrift für Physikalische Chemie, Abteilung B: Chemie der Elementarprozesse, Aufbau der Materie 14, 91, 1931; COD 1510301). Cells that old were often given in kX units, and so may be 0.2% too short. The relaxed volume is 1.1% larger."], "notes_on_the_results": {"notes": ["Relaxed AuSn: space group P6_3/mmc, 4 atoms in the primitive cell, 22.58 Å³ per atom, 11.61 g/cm³", "Neighbours: Au has 2 Au at 2.79 Å and 6 Sn at 2.86 Å. Sn has 6 Au at 2.86 Å. The shortest Sn–Sn distance is 3.74 Å.", "Formation energy: −0.132 eV per atom, from fcc Au (space group Fm-3m) and grey Sn (space group Fd-3m).", "Magnetism: no moments. No lower state came from starting with parallel spins.", "Band gap (r²SCAN+D3): none, so it is a metal. The density of states at the Fermi level, averaged over about 0.1 eV, is 0.32 per eV per atom."]}, "run_times": {"this_calculation": ["r²SCAN+D3 single point, 4 runs (4 atoms): from 5 s (448 k-points, light settings) to 7 s (448 k-points, spin-polarised, light settings) on 4 vCPUs (AMD EPYC), summing to 24 s.", "r²SCAN+D3 relaxation (4 atoms, 567 k-points, 5 steps): 8 s on 4 vCPUs (AMD EPYC).", "r²SCAN+D3 relaxation (4 atoms, 2,700 k-points, 5 steps): 7 s on 16 vCPUs (AMD EPYC).", "r²SCAN+D3 single point with band energies (4 atoms, 567 k-points, bands at 201 k-points): 10 s on 4 vCPUs (AMD EPYC).", "s-dftd3, D3 dispersion energies at several volumes (4 atoms): 1 s on 4 vCPUs (Intel Xeon).", "Together these used 4.7 vCPU-minutes."]}}